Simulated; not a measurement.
{"formula": "Ba2PuAmO6", "space_group": "Immm", "property": "magnetic ordering temperature, exchange couplings and magnons", "method": {"name": "r²SCAN+U (U = 1 eV on Pu) fit to collinear orders' energies, with a classical Monte Carlo", "program": "The DFT code and UppASD 6.0.2", "known_error": "Our tests had too few crystals with such spins to give its error."}, "notes": ["These values belong to the calculated collinear order, which may well not be the real one, and another order would have others.", "Because of the f moments of Am and Pu, none of the figures below is given as a value.", "The couplings are from the energies of collinear orders, with the relaxed crystal held. 20 runs were made, in cells of up to 20 atoms. The k-meshes have 64 to 125 points.", "The Curie–Weiss temperature is much rougher than an ordering temperature, and can have the wrong sign where couplings compete.", "With a U the couplings and magnons may still be too strong. Classical spins order too low, which can hide that in the temperature.", "The remaining notes are on the crystal's structure and ground state.", "Nearly all the compounds of Am from which the hull is built are copies of like elements' compounds, so a missing competing phase is likelier than usual.", "A partly filled 5f shell has several states in r²SCAN, and a calculation can end in one that is up to 0.1 eV per atom above the lowest, with another gap and another ranking of the magnetic orders. In our tests against measurement, r²SCAN bound trivalent americium too weakly, by about 0.8 eV for each Am atom, and tetravalent by 0.4. So it can make americium divalent where it really isn't.", "The ground state's moments on plutonium and americium are the spins alone, without the orbital moments that spin–orbit coupling brings. The real moments on plutonium and americium, and their order, may be quite different, or they may vanish.", "An order of f orbitals can distort a crystal far more here than it really does.", "r²SCAN puts the filled 5f levels of americium too high and the empty ones too low, so the real gap may be much wider than r²SCAN's, as it was by 1.5 to 2 eV in our tests of three dioxides.", "r²SCAN+U can choose the wrong magnetic order, or give one to a crystal that really has none."], "caution": "Some of these results are doubtful; see the notes after them.", "values": {"curie_temperature_K": null}, "structure": {"cell": {"a": 6.223, "b": 6.281, "c": 8.772}, "sites": [["Ba", "4i", 0, 0, 0.2368], ["Pu", "2b", 0, 0.5, 0.5], ["Am", "2d", 0.5, 0, 0.5], ["O", "4j", 0.5, 0, 0.2521], ["O", "8n", 0.242, 0.2395, 0]], "relaxed_in": "r²SCAN+U (U = 1 eV on Pu)", "starting_structure": "a guess, made by putting other elements into another crystal's structure, with its cell estimated from like compounds, by learned potentials and a fit to DFT's volumes"}, "ground_state": {"method": "r²SCAN+U", "program": "dft", "energy_above_hull_meV_per_atom": 40, "magnetic_order": "ferromagnetic"}, "notes_on_the_results": {"notes": ["They are fitted to E = −Σ J e·e over pairs of unit vectors, so a positive J favours parallel spins. There are 11 couplings, out to 8.8 Å, which take in those of longer bonds. Of the couplings, 3 are too small to tell from none, and taken as none. The fit has no separate term for one bond within that reach, at 7.66 Å, so its coupling is either missing or taken in by others. The fit misses the energies by 0.61 meV per spin, where those energies span 80 meV per spin. The spins are Pu 4.0 and Am 5.0 μB, by the orders' net moments. Spin–orbit coupling is left out, and the functional describes the f moments of Am and Pu badly, so what follows may be far from the truth.", "The chief couplings in meV, each with the first atom's number of such neighbours: Pu–Am +0.9 (2 at 4.39 Å), +14.5 (4 at 4.42 Å), −3.1 (4 at 7.61 Å); Pu–Pu −8.9 (2 at 6.23 Å), +6.1 (8 at 6.23 Å), −9.9 (2 at 6.28 Å), −4.2 (2 at 8.77 Å); Am–Am −0.6 (8 at 6.23 Å).", "All of one atom's couplings add up to: Pu +50.1, Am +42.7 meV.", "Cooled in UppASD, the model ends in a spiral with a period of about 35 Å, 0.43 meV per spin below this order. That gain is 1.8% of the cooled state's energy. In that state the Pu–Pu pairs at 6.23 Å that are parallel in this order have a mean cosine of +0.77, and the Pu–Pu pairs at 8.77 Å that are parallel in this order have a mean cosine of 0.00. The gain is under twice what the fit misses its own energies by, so it doesn't show which state is really lower.", "In a classical Monte Carlo (UppASD) the cooled state orders at 78 K, against 182 K in mean field. That state isn't the collinear order that was calculated. The Curie–Weiss temperature is +172 K for these classical spins.", "The fit has strong couplings of opposite signs at about 6.2 Å. They may stand in for a longer bond that it lacks, in which case its ordering temperature and magnons may be far off.", "With the same couplings, quantum spins that all had one S would have mean-field and Curie–Weiss temperatures (S + 1)/S times as large as these classical ones. But the model's moments differ in size, and if the real spins do too, no such factor holds.", "The remaining notes are on the crystal's structure and ground state.", "The crystal's relaxation began in space group Fm-3m with 10 atoms in the primitive cell, and didn't keep that symmetry."]}, "run_times": {"this_property": ["r²SCAN+U single point, 18 runs (20 atoms, spin-polarised): from 25 s to 1.8 min (both of those: 72 k-points) on 16 vCPUs (Intel Xeon), summing to 15 min.", "r²SCAN+U single point, 2 runs (10 atoms, 5×5×5 k-mesh, spin-polarised): 50 to 53 s each on 4 vCPUs (Intel Xeon).", "UppASD, classical Heisenberg Monte Carlo temperature scan with the model's ground state (2 spins and 21 couplings per cell, supercells of some thousands of spins): 18 s on 16 vCPUs (AMD EPYC).", "Together these used 4.1 vCPU-hours."]}}